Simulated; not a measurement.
{"formula": "AsTe", "space_group": "Fm-3m", "property": "vacancy", "of": {"defect": "As vacancy", "charge": 0}, "method": {"name": "r²SCAN+rVV10 supercell, relaxed in a fixed cell", "program": "dft", "known_error": "In 25 pure metals the vacancy's energy was 0.3 eV from the measured one on average and up to 1.1 eV off; no alloy or metallic compound was checked, and of magnetic compounds only two oxides, whose O vacancies were 0.3 and 0.9 eV too high."}, "notes": ["It is in a supercell of 54 atoms that repeats every 12.5 Å.", "Its cell was run without spin, so no moment was looked for.", "The values leave out spin–orbit coupling.", "The remaining notes are on the crystal's structure and ground state.", "A real form can lie above another if it is made at high pressure or temperature. DFT can also misrank two forms, as r²SCAN puts rutile above anatase, and hcp Co above bcc."], "caution": "The crystal's structure or ground state is in some doubt; see the notes after the results.", "values": {"formation_energy_with_its_atom_put_in_its_element_eV": -0.31, "the_same_with_no_atom_moved_eV": -0.15, "element_as": "grey As (space group R-3m)", "change_of_net_moment_muB": null}, "structure": {"cell": {"a": 5.875}, "sites": [["As", "4a", 0, 0, 0], ["Te", "4b", 0.5, 0.5, 0.5]], "relaxed_in": "r²SCAN+rVV10", "starting_structure": "a calculated one from the Materials Project"}, "ground_state": {"method": "r²SCAN+rVV10", "program": "dft", "energy_above_hull_meV_per_atom": 125, "magnetic_order": "none"}, "notes_on_the_results": {"notes": ["Since its energy is below zero, the perfect crystal would give up some As to the element.", "Relaxing moves the nearest atoms: 6 Te by 0.06 Å outwards on average.", "The final run's finer k-points lowered the vacancy's energy by 0.22 eV, which is included. A learned potential (PET-OMat) gave DFT its first guess, and found no other low minimum by pushing the atoms around this vacancy.", "The remaining notes are on the crystal's structure and ground state.", "Another structure of this formula, one built by analogy with a form of SbTe, in space group P-3m1, whose strongest bonds, judged by their lengths, form layers, lies 88 meV per atom below the crystal."]}, "run_times": {"this_property": ["The learned potential PET-OMat, relaxations of a supercell with a vacancy (53 atoms, 1 defect position): 22 s on 16 vCPUs (Intel Xeon).", "r²SCAN+rVV10 relaxation in a fixed cell, 2 runs (16 k-points, 4 steps): 22 s (53 atoms) and 23 s (54 atoms) on 16 vCPUs (AMD EPYC).", "r²SCAN+rVV10 single point, 2 runs (2 atoms): 5 s (432 k-points) and 6 s (15×15×15 k-mesh) on 4 vCPUs (AMD EPYC).", "r²SCAN+rVV10 single point, 2 runs (53 atoms): 18 s (16 k-points) and 33 s (5×5×5 k-mesh) on 16 vCPUs (AMD EPYC).", "Together these used 32 vCPU-minutes.", "Its runs, timed or not, include those on the perfect crystal, but not any shared ones behind its element's energy."]}}